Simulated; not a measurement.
{"formula": "Sr2BiAlS5", "space_group": "Cmc2_1", "property": "Pockels effect", "method": {"name": "r²SCAN perturbation theory for χ⁽²⁾, the Raman tensors, the Born charges and the vibrations at Γ, in a clamped cell at 0 K and at low optical frequency", "program": "The DFT code, with our own scripts for combining those by Veithen, Gonze and Ghosez's formula", "known_error": "In our tests on ten bulk crystals with gaps over 1.5 eV in r²SCAN, a main entry was typically 16% from the measured one and 0.6 to 1.3 times it, but three or four times off against films of AlN and GaN, and other entries were rougher."}, "notes": ["r is in Voigt's notation, with x, y and z along a, b and c. Symmetry gives the entries that aren't listed, and all change sign in the inverted crystal.", "Each largest value is over all polarisations of the light and directions of the field. The field's sense, which isn't given, is the one that makes r positive, and its parts' signs follow that.", "A field E changes the refractive index n by −n³rE/2.", "If spin–orbit coupling, which this response leaves out, makes the real gap narrower than r²SCAN's is without it, the electrons' response is probably larger.", "Where a cation has a lone pair, as Pb, Bi and Sn can, r²SCAN can greatly overstate the polar distortion, as it did in PbTiO₃ and Sn₂P₂S₆.", "The tests that give the known error had no compound of Bi.", "The remaining notes are on the crystal's structure and ground state.", "Without spin–orbit coupling, the gap in r²SCAN of a compound of Pb, Bi or Po can be far wider than the real one, as it is in PbTe and Bi₂Te₃.", "With spin–orbit coupling a gap in r²SCAN is usually too narrow, so it needn't be nearer the real one than the gap without."], "values": {"largest_r_pm_per_V": 5.01, "largest_n3r_pm_per_V": 71.6, "largest_n3r_over_the_permittivity_along_the_field_pm_per_V": 2.95, "of_the_largest_r": {"light_polarised": "at θ = 45° from z and φ = 0° from x", "field": "at θ = 70° from z and φ = 0° from x", "electrons_part_pm_per_V": 0.04, "ions_part_pm_per_V": 4.97, "clamped_permittivity_along_the_field": 27.2, "vibrations_that_give_most": [{"frequency_cm-1": 108, "part_pm_per_V": 1.52, "kinetic_energy": "54% on S and 36% on Sr"}, {"frequency_cm-1": 60, "part_pm_per_V": 1.07, "kinetic_energy": "60% on Bi, 28% on Sr and 10% on S"}, {"frequency_cm-1": 98, "part_pm_per_V": 0.98, "kinetic_energy": "83% on Sr and 14% on S"}]}, "of_the_largest_n3r_over_the_permittivity": {"light_polarised": "along b", "field": "along c", "refractive_index": 2.405, "r_pm_per_V": 3.34, "electrons_part_pm_per_V": 0.68, "ions_part_pm_per_V": 2.66, "clamped_permittivity_along_the_field": 15.7, "vibrations_that_give_most": [{"frequency_cm-1": 93, "part_pm_per_V": 2.27, "kinetic_energy": "38% on S, 38% on Sr and 18% on Bi"}, {"frequency_cm-1": 38, "part_pm_per_V": 1.53, "kinetic_energy": "47% on Bi and 42% on S"}]}, "r_pm_per_V": {"r51": -4.71, "r23": -3.34, "r33": -1.82, "r13": -1.58, "r42": -0.39}, "electrons_parts_pm_per_V": {"r51": 0.02, "r23": -0.68, "r33": -0.33, "r13": 0.02, "r42": -0.72}, "ions_parts_pm_per_V": {"r51": -4.73, "r23": -2.66, "r33": -1.49, "r13": -1.6, "r42": 0.33}, "refractive_indices_for_light_polarised": {"along a": 2.529, "along b": 2.405, "along c": 2.325}}, "structure": {"cell": {"a": 3.971, "b": 17.741, "c": 12.581}, "sites": [["Sr", "4a", 0, 0.1115, 0], ["Sr", "4a", 0, 0.1262, 0.3504], ["Bi", "4a", 0, 0.2032, 0.646], ["Al", "4a", 0, 0.4505, 0.263], ["S", "4a", 0, 0.0245, 0.6716], ["S", "4a", 0, 0.2867, 0.9951], ["S", "4a", 0, 0.3271, 0.31], ["S", "4a", 0, 0.3484, 0.6729], ["S", "4a", 0, 0.4919, 0.9184]], "relaxed_in": "r²SCAN", "starting_structure": "a calculated one from the Alexandria database"}, "ground_state": {"method": "r²SCAN", "program": "dft", "energy_above_hull_meV_per_atom": 12, "magnetic_order": "none"}, "notes_on_the_results": {"notes": ["The electrons' response keeps r²SCAN's own gap, which is about 2.6 eV on its k-mesh, though a mesh can miss the band edges. The cell is clamped, as above its acoustic resonances, so the part that a piezoelectric strain adds is left out.", "The product n³r is largest for about the same light and field as r.", "An assumed error of 0.06 eV/Å² in the force constants could change the r in the largest n³r over the permittivity by about 0.50 pm/V."]}, "run_times": {"this_property": ["r²SCAN DFPT Raman tensors and χ⁽²⁾ with their ground state (18 atoms, 24 k-points, 162-point k-mesh for the density and further k-points of its own for the field's response): 5.5 min on 16 vCPUs (AMD EPYC).", "r²SCAN DFPT Γ-point phonons, permittivity and Born charges with their ground state (18 atoms, 40 k-points, further k-points of its own for the field's response): 96 s on 16 vCPUs (AMD EPYC).", "Together these used 1.9 vCPU-hours."]}}